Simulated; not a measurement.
{"formula": "CsMgH3", "space_group": "R-3m", "property": "electric field gradients and quadrupole couplings", "method": {"name": "r²SCAN", "program": "dft", "known_error": "In our tests on 74 crystals, 83 quadrupole couplings of various elements lay typically 10% from the measured ones, and within 25% four times in five, though small ones can be far off."}, "notes": ["The gradients are for atoms at rest. Vzz is the tensor's principal value of largest size. A coupling is the size of eQVzz/h, for the isotope's tabulated quadrupole moment Q (Stone, IAEA, INDC(NDS)-0833, 2021). A site's number counts its element's sites in the structure's order.", "Our tests had no ²H.", "The remaining notes are on the crystal's structure and ground state.", "The measured crystal that matches it was made under high pressure, and may be only metastable at normal pressure.", "The gap in r²SCAN is typically 20 to 30% too narrow, by our tests."], "structure": {"cell": {"a": 6.232, "c": 22.249}, "sites": [["Cs", "3a", 0, 0, 0], ["Cs", "6c", 0, 0, 0.2132], ["Mg", "3b", 0, 0, 0.5], ["Mg", "6c", 0, 0, 0.3791], ["H", "9e", 0.5, 0, 0], ["H", "18h", 0.1362, 0.8638, 0.5591]], "relaxed_in": "r²SCAN", "starting_structure": "a measured one, of the deuterated compound, from the Crystallography Open Database"}, "values": {"sites": {"Cs1": {"Vzz_1e21_V_per_m2": 2.33, "asymmetry": 0.0, "isotope": "133Cs", "quadrupole_coupling_size_MHz": 0.193, "highest_NQR_line_MHz": 0.041}, "Cs2": {"Vzz_1e21_V_per_m2": 2.15, "asymmetry": 0.0, "isotope": "133Cs", "quadrupole_coupling_size_MHz": 0.178, "highest_NQR_line_MHz": 0.038}, "Mg1": {"Vzz_1e21_V_per_m2": -1.05, "asymmetry": 0.0, "Vzz_axis": "along c", "isotope": "25Mg", "quadrupole_coupling_size_MHz": 5.05, "highest_NQR_line_MHz": 1.52}, "Mg2": {"Vzz_1e21_V_per_m2": -0.135, "asymmetry": 0.0, "Vzz_axis": "along c", "isotope": "25Mg", "quadrupole_coupling_size_MHz": 0.651, "highest_NQR_line_MHz": 0.195}, "H1": {"Vzz_1e21_V_per_m2": 0.44, "asymmetry": 0.06, "isotope": "2H", "quadrupole_coupling_size_MHz": 0.03, "highest_NQR_line_MHz": 0.023}, "H2": {"Vzz_1e21_V_per_m2": -0.26, "asymmetry": 0.14, "isotope": "2H", "quadrupole_coupling_size_MHz": 0.018, "highest_NQR_line_MHz": 0.014}}}, "ground_state": {"method": "r²SCAN", "program": "dft", "energy_above_hull_meV_per_atom": 0, "magnetic_order": "none"}, "run_times": {"this_property": ["r²SCAN single point with electric field gradients (15 atoms, 196 k-points): 8 s on 4 vCPUs (AMD EPYC)."]}}